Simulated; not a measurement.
{"formula": "MgCr7(SO4)12", "space_group": "P1", "property": "Bader charges", "method": {"name": "r²SCAN+U (U = 1 eV on Cr), with Bader's analysis of the density", "program": "our DFT code", "known_error": "In our tests on over 100 crystals, our DFT code's and VASP's mean charges of an element differed by 0.01 e in the median, and by about 0.3 e at most, in perchlorates, where our DFT code's match a calculation with all the electrons."}, "notes": ["Sites are numbered by element in the order of the structure's list, and are given only where an element's atoms differ by 0.05 e or more.", "A Bader charge is not an oxidation state: in a salt it's usually smaller, and in an alloy it also counts how the atoms share the space.", "Our own script averages the atoms' charges, and gives any maximum of the density on a bond between two like atoms of a non-metal or metalloid to those atoms.", "Electrons between the atoms, as in an electride, count as an atom's unless the density has a maximum there.", "The remaining notes are on the crystal's structure and ground state.", "r²SCAN+U can choose the wrong magnetic order, or give one to a crystal that really has none."], "caution": "The crystal's structure or ground state is in some doubt; see the notes after the results.", "values": {"mean_charges_e": {"Mg": 1.8, "Cr": 2.05, "S": 4.14, "O": -1.37}, "charges_of_unlike_sites_e": {"O1": -1.36, "O2": -1.43, "O3": -1.45, "O4": -1.44, "O5": -1.38, "O6": -1.37, "O7": -1.35, "O8": -1.34, "O9": -1.35, "O10": -1.39, "O11": -1.39, "O12": -1.42, "O13": -1.37, "O14": -1.37, "O15": -1.37, "O16": -1.35, "O17": -1.39, "O18": -1.35, "O19": -1.38, "O20": -1.37, "O21": -1.36, "O22": -1.37, "O23": -1.35, "O24": -1.36, "O25": -1.36, "O26": -1.33, "O27": -1.39, "O28": -1.39, "O29": -1.35, "O30": -1.36, "O31": -1.37, "O32": -1.36, "O33": -1.36, "O34": -1.38, "O35": -1.45, "O36": -1.36, "O37": -1.34, "O38": -1.36, "O39": -1.34, "O40": -1.35, "O41": -1.38, "O42": -1.39, "O43": -1.36, "O44": -1.35, "O45": -1.37, "O46": -1.43, "O47": -1.36, "O48": -1.37}, "mean_basin_volumes_Å3": {"Mg": 4.5, "Cr": 7.6, "S": 3.4, "O": 14.9}}, "structure": {"cell": {"a": 8.135, "b": 8.753, "c": 14.089, "alpha": 74.42, "beta": 89.98, "gamma": 62.32}, "sites": [["Mg", "1a", -0.0001, 0, 0.0006], ["Cr", "1a", 0.1871, 0.6219, 0.3966], ["Cr", "1a", 0.2325, 0.533, 0.7445], ["Cr", "1a", 0.4293, 0.1439, 0.1407], ["Cr", "1a", 0.4942, 0.0094, 0.4981], ["Cr", "1a", 0.6926, 0.6178, 0.8968], ["Cr", "1a", 0.7347, 0.5315, 0.2446], ["Cr", "1a", 0.9264, 0.1437, 0.6445], ["S", "1a", 0.0456, 0.3278, 0.4476], ["S", "1a", 0.3763, 0.8246, 0.6953], ["S", "1a", 0.4431, 0.8243, 0.3405], ["S", "1a", 0.4482, 0.8202, 0.0504], ["S", "1a", 0.4775, 0.3292, 0.2993], ["S", "1a", 0.4808, 0.3297, 0.589], ["S", "1a", 0.5448, 0.3292, 0.9452], ["S", "1a", 0.8793, 0.8217, 0.1985], ["S", "1a", 0.9403, 0.8256, 0.5515], ["S", "1a", 0.9419, 0.8213, 0.8412], ["S", "1a", 0.9798, 0.3275, 0.7996], ["S", "1a", 0.9845, 0.3267, 0.0906], ["O", "1a", 0.0016, 0.6828, 0.649], ["O", "1a", 0.0164, 0.8355, 0.137], ["O", "1a", 0.0134, 0.157, 0.0798], ["O", "1a", 0.035, 0.1575, 0.8754], ["O", "1a", 0.0832, 0.7772, 0.485], ["O", "1a", 0.0836, 0.4675, 0.4668], ["O", "1a", 0.1222, 0.3846, 0.8106], ["O", "1a", 0.1315, 0.6838, 0.8296], ["O", "1a", 0.1593, 0.3103, 0.1338], ["O", "1a", 0.2014, 0.9977, 0.6733], ["O", "1a", 0.219, 0.1533, 0.4694], ["O", "1a", 0.2786, 0.8362, 0.0067], ["O", "1a", 0.2909, 0.4714, 0.308], ["O", "1a", 0.2945, 0.7777, 0.3272], ["O", "1a", 0.3371, 0.3798, 0.655], ["O", "1a", 0.3394, 0.6838, 0.6757], ["O", "1a", 0.3948, 0.9959, 0.264], ["O", "1a", 0.4087, 0.3121, 0.011], ["O", "1a", 0.4156, 0.9938, 0.0631], ["O", "1a", 0.421, 0.4717, 0.4914], ["O", "1a", 0.4552, 0.8449, 0.44], ["O", "1a", 0.4557, 0.7738, 0.7994], ["O", "1a", 0.4626, 0.3825, 0.84], ["O", "1a", 0.4671, 0.309, 0.1997], ["O", "1a", 0.5088, 0.8451, 0.6288], ["O", "1a", 0.508, 0.681, 0.1509], ["O", "1a", 0.5137, 0.1564, 0.577], ["O", "1a", 0.5292, 0.1556, 0.3753], ["O", "1a", 0.5766, 0.4746, 0.9629], ["O", "1a", 0.5981, 0.7683, 0.9874], ["O", "1a", 0.6247, 0.3778, 0.3132], ["O", "1a", 0.6299, 0.6794, 0.3335], ["O", "1a", 0.6556, 0.3092, 0.6339], ["O", "1a", 0.7037, 0.9962, 0.1739], ["O", "1a", 0.7175, 0.1605, 0.9657], ["O", "1a", 0.7653, 0.8452, 0.5074], ["O", "1a", 0.7912, 0.4703, 0.808], ["O", "1a", 0.7989, 0.7688, 0.8229], ["O", "1a", 0.8392, 0.6816, 0.1792], ["O", "1a", 0.8407, 0.3815, 0.1574], ["O", "1a", 0.8885, 0.9965, 0.7652], ["O", "1a", 0.9064, 0.9987, 0.5641], ["O", "1a", 0.9113, 0.308, 0.5127], ["O", "1a", 0.9217, 0.4706, 0.9926], ["O", "1a", 0.9472, 0.7724, 0.3055], ["O", "1a", 0.9525, 0.8358, 0.9402], ["O", "1a", 0.9653, 0.3117, 0.6986], ["O", "1a", 0.9675, 0.3794, 0.3427]], "relaxed_in": "r²SCAN+U (U = 1 eV on Cr)", "starting_structure": "a calculated one from the Alexandria database"}, "ground_state": {"method": "r²SCAN+U", "program": "our DFT code", "energy_above_hull_meV_per_atom": 8, "magnetic_order": "ferromagnetic", "kind_of_order_is_decided_in_this_method": false}, "notes_on_the_results": {"notes": ["The basins leave out 4% of the cell, where the density is under 0.001 electrons per bohr³.", "The remaining notes are on the crystal's structure and ground state.", "The magnetic order is undecided, since the lowest states are too close to rank with confidence.", "The ground state's Fermi level lies less than 0.1 eV below a gap of about 3.0 eV, with 1 hole between them for every 68 atoms. A functional without exact exchange, or a high symmetry, can spread out a carrier that the real crystal traps.", "The crystal comes out as a metal with its U, which suits insulators: a U favours moments, and an order of charges or orbitals that would open a gap can be missed."]}, "run_times": {"this_property": ["Our DFT code, r²SCAN+U single point with Bader charges (68 atoms, 120 k-points, spin-polarised): 13 min on 32 vCPUs (AMD EPYC)."]}}